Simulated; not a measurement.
{"title": "The binding of Al–O pairs in Mo", "host": {"structure": "body-centred cubic", "space_group": "Im-3m (229)", "sites_in_the_supercell": 108, "its_shortest_side_Å": 13.4}, "method": "Plane-wave PAW DFT in VASP 6.6.1, at 0 K and with no zero-point energy, in one periodic supercell of the ideal crystal. The learned potential PET-MAD proposed starts, and r²SCAN relaxed them. PBEsol and RPBE are single points on those structures, scaled to each one's own volume, and might themselves prefer others. All three share r²SCAN's corrections for a denser k-mesh and for elastic images. Relaxations were at a fixed lattice, at 420 eV on a 2×2×2 Γ-centred mesh. The pairs' began shaken, and any symmetry that they nearly ended with was then made exact. The guests' values are from final single points at 500 eV, on a 3×3×3 Γ-centred mesh, with Gaussian smearing of 0.2 eV extrapolated to none. The denser mesh is 5×5×5 Γ-centred, with r²SCAN's density held, so VASP warns of its stress and forces, which aren't used. The potential relaxed 37 placings of the pair, and r²SCAN 3 of those: the nearest few, and the potential's lowest. So a lower form, or a bound one further apart, can have been missed. Sites are compared without the correction for images, with a replaced atom going to the bulk. No run with a guest had spin.", "definitions": "A binding energy is the total energy of the two lone guests' cells, less that of the pair's cell and the perfect one, so it's positive where they attract. It's corrected for each cell's elastic energy with its periodic images, by point dipoles in an anisotropic continuum, from r²SCAN's stresses and stiffness in all three methods. Each guest is on the site that r²SCAN found lowest for it alone, of those listed as tried, and may shift in a pair. Only the lowest place of each sort is given, and another, such as a second kind of void, can lie within 0.03 eV. The host lacks only the atoms that the guests replace. No further vacancy, antisite or third guest takes part, and nothing precipitates, though any of those may lie far lower. Spins are collinear, with no spin–orbit coupling. A relaxation volume is that by which the free crystal would swell, and a moment is that in the atom's own sphere. A guest's neighbours are the host's atoms up to 0.35 Å beyond its nearest. A lone guest's offset of under 0.1 Å from its site may only be left from a shaken start.", "lab_check": "Pairs of a substitutional and an interstitial guest missed our mark against measurements. For O with Ti, V and Ta in Nb, r²SCAN binds too weakly by 0.19, 0.14 and 0.24 eV (27, 25 and 80%), so its mean error is 37% of their mean binding, where the mark was 30%. The signs and the order are right. Those measurements (Lauf and Altstetter, Acta Metall. 27, 1979) rest on a model of trapping in alloys of a few per cent. No other host, and no interstitial but O, was checked.", "known_errors": "The cell's size is probably the largest error. Going from 108 to 256 atoms moved r²SCAN's binding energy of the closest pair by 0.004 eV (2%) for Al–Al in Cu and 0.005 (10%) for Cu–Cu in Al, but by 0.08 (48%) for Ti–O in Al, whose greatest fell by 0.06 (60%). So one of under about 0.1 eV may be the cell's, even where the methods agree. Relaxing at the coarser settings can leave 0.02 eV, which is 20% of a weak binding of 0.1 eV. In five cases, denser meshes moved r²SCAN's by up to 0.024 eV (at most 14% of a case's largest), and the other two methods', with the shared correction, by up to 0.04 (at most 42%). In two, a higher cutoff with harder datasets moved them by up to 0.008 eV (5%). Those tests moved a lone guest's relaxation volume by up to 1.3 Å³ (20%). A harder search with the same potential, from another seed, found no lower pair in 6 of 6 cases. All these tests were in Al or Cu, but for one of the self-consistent mesh in Mo. Halving the smearing moves a binding energy by 0.005 eV on average (5% of a weak one), and by up to 0.025. No second code has repeated these values.", "host's_volume_per_atom_Å³": {"r²SCAN": 15.7, "PBEsol": 15.36, "RPBE": 16.04}, "lone_guests_in_r²SCAN": {"Al": {"site": "in place of Mo", "neighbours_Å": "8 Mo at 2.76", "off_its_site_Å": 0.0, "Bader_charge": 1.05, "relaxation_volume_Å³": -1.1, "principal_elastic_dipoles_eV": [-1.8, -1.8, -1.8]}, "O": {"site": "between the sites", "other_sites_tried_eV_above_it": {"off-centre in a vacancy of Mo": 0.35}, "neighbours_Å": "2 Mo at 1.94, 2 Mo at 2.22, 2 Mo at 2.28", "Bader_charge": -1.28, "relaxation_volume_Å³": 8.8, "principal_elastic_dipoles_eV": [8.1, 8.1, 28.9]}}, "pairs": [{"distance_Å": 1.77, "binding_energy_eV": {"r²SCAN": 1.092, "PBEsol": 1.015, "RPBE": 0.963}, "of_which_the_corrections_eV": {"for_images": -0.025, "to_the_densest_mesh": -0.053}, "r²SCAN": {"shared_neighbours": 0, "change_in_relaxation_volume_Å³": -2.4, "host's_largest_move_Å": 0.24, "Al": {"neighbours_Å": "4 Mo at 2.60, 1 Mo at 2.80", "off_its_site_Å": 0.37, "Bader_charge": 1.59}, "O": {"neighbours_Å": "1 Mo at 1.99, 4 Mo at 2.27", "Bader_charge": -1.44}}}, {"distance_Å": 2.57, "binding_energy_eV": {"r²SCAN": 0.224, "PBEsol": 0.274, "RPBE": 0.258}, "of_which_the_corrections_eV": {"for_images": -0.006, "to_the_densest_mesh": -0.018}, "r²SCAN": {"shared_neighbours": 2, "change_in_relaxation_volume_Å³": 0.5, "host's_largest_move_Å": 0.35, "Al": {"neighbours_Å": "2 Mo at 2.70, 4 Mo at 2.75, 2 Mo at 3.02, 2 Mo at 3.04", "off_its_site_Å": 0.11, "Bader_charge": 1.06}, "O": {"neighbours_Å": "2 Mo at 1.94, 1 Mo at 2.06, 2 Mo at 2.24", "Bader_charge": -1.28}}}, {"distance_Å": 3.34, "binding_energy_eV": {"r²SCAN": 0.135, "PBEsol": 0.148, "RPBE": 0.14}, "of_which_the_corrections_eV": {"for_images": -0.006, "to_the_densest_mesh": -0.028}, "r²SCAN": {"shared_neighbours": 2, "change_in_relaxation_volume_Å³": 0.3, "host's_largest_move_Å": 0.35, "Al": {"neighbours_Å": "2 Mo at 2.72, 2 Mo at 2.76, 2 Mo at 2.78, 2 Mo at 2.79, 1 Mo at 3.07", "off_its_site_Å": 0.05, "Bader_charge": 1.03}, "O": {"neighbours_Å": "2 Mo at 1.94, 2 Mo at 2.08", "Bader_charge": -1.26}}}], "greatest_binding_energy_of_these_eV": {"r²SCAN": 1.092, "PBEsol": 1.015, "RPBE": 0.963}, "the_methods'_agreement": {"the_closest_form": "attracts in r²SCAN, PBEsol and RPBE", "each_method's_lowest_form": "attracts in r²SCAN, PBEsol and RPBE", "methods_that_prefer_another_form_than_r²SCAN's_by_over_0.02_eV": "none"}, "pairing_constant": {"about": "The number of pairs over the product of the lone guests' numbers, all three counted per host atom, in a dilute solution at equilibrium. It's summed over the listed forms that bind, each by its number of orientations, and has no vibrational or magnetic entropy, so it's good only to an order of magnitude at best. It's less sure where a lone guest rattles on its site, as F does in Cu, whose 24 orientations could as well count as one. The guests may not move fast enough to reach it.", "log10_at_100_°C": {"r²SCAN": 15.0, "PBEsol": 14.0, "RPBE": 13.3}, "log10_at_400_°C": {"r²SCAN": 8.5, "PBEsol": 7.9, "RPBE": 7.5}}, "atoms_near_r²SCAN's_lowest_pair_Å": "Al 0.00 0.00 0.00; O 0.00 -1.77 0.00; Mo 0.00 -3.77 0.00; Mo -1.60 -1.93 1.60; Mo 1.60 -1.93 -1.60; Mo 1.60 -1.93 1.60; Mo -1.60 -1.93 -1.60; Mo 1.61 1.25 1.61; Mo -1.61 1.25 1.61; Mo -1.61 1.25 -1.61; Mo 1.61 1.25 -1.61; Mo 0.00 2.80 0.00; Mo 3.15 -0.35 0.00; Mo -3.15 -0.35 0.00; Mo 0.00 -0.35 3.15; Mo 0.00 -0.35 -3.15", "doubts": ["Some of these results are doubtful; see the notes after them."], "notes_on_the_results": {"doubts": ["r²SCAN's binding energy is still +0.14 eV in the farthest form, so further shells, and the guests' periodic images, may matter too."]}, "run_times": ["a reference's energy against its size, by r²SCAN in VASP (1 atoms): 62 s on 32 vCPUs (AMD EPYC).", "a reference's energy against its size, by PBEsol in VASP (1 atoms): 46 s on 32 vCPUs (AMD EPYC).", "a reference's energy against its size, by RPBE in VASP (1 atoms): 48 s on 32 vCPUs (AMD EPYC).", "a relaxation by r²SCAN at the quick settings, in VASP, 9 runs (108 to 109 atoms): 2,053 to 13,050 s each on 32 vCPUs (AMD EPYC, Intel Xeon).", "the strained host, for its stiffness, by r²SCAN in VASP, 6 runs (1 atoms): 311 to 1,766 s each on 32 vCPUs (AMD EPYC).", "tests of the perfect cell for a distortion and a moment, by r²SCAN in VASP (108 atoms): 12,443 s on 32 vCPUs (AMD EPYC).", "a single point by r²SCAN at the final settings, and on a denser mesh with its density held, in VASP, 8 runs (108 to 109 atoms): 3,235 to 21,177 s each on 32 vCPUs (AMD EPYC, Intel Xeon).", "a search with the learned potential PET-MAD, 6 runs: 28 to 159 s each on 8 vCPUs (AMD EPYC, Intel Xeon).", "a single point by PBEsol at the final settings, in VASP, 6 runs (108 to 109 atoms): 824 to 2,019 s each on 32 vCPUs (AMD EPYC, Intel Xeon).", "a single point by RPBE at the final settings, in VASP, 6 runs (108 to 109 atoms): 578 to 2,585 s each on 32 vCPUs (AMD EPYC, Intel Xeon)."]}